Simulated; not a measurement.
{"formula": "Ca2Cu3GaGe4", "space_group": "P-4m2", "property": "Bader charges", "method": {"name": "r²SCAN, with Bader's analysis of the density", "program": "our DFT code", "known_error": "In our tests on over 100 crystals, our DFT code's and VASP's mean charges of an element differed by 0.01 e in the median, and by about 0.3 e at most, in perchlorates, where our DFT code's match a calculation with all the electrons."}, "notes": ["Sites are numbered by element in the order of the structure's list, and are given only where an element's atoms differ by 0.05 e or more.", "A Bader charge is not an oxidation state: in a salt it's usually smaller, and in an alloy it also counts how the atoms share the space.", "Our own script averages the atoms' charges, and gives any maximum of the density on a bond between two like atoms of a non-metal or metalloid to those atoms.", "Electrons between the atoms, as in an electride, count as an atom's unless the density has a maximum there."], "structure": {"cell": {"a": 4.059, "c": 10.715}, "sites": [["Ca", "2g", 0, 0.5, 0.2541], ["Cu", "1a", 0, 0, 0], ["Cu", "2g", 0, 0.5, 0.6348], ["Ga", "1b", 0.5, 0.5, 0], ["Ge", "1c", 0.5, 0.5, 0.5], ["Ge", "1d", 0, 0, 0.5], ["Ge", "2g", 0, 0.5, 0.8574]], "relaxed_in": "r²SCAN", "starting_structure": "a calculated one from the Alexandria database"}, "values": {"mean_charges_e": {"Ca": 1.41, "Cu": -0.26, "Ga": 0.19, "Ge": -0.55}, "charges_of_unlike_sites_e": {"Cu1": -0.11, "Cu2": -0.34, "Ge1": -0.3, "Ge2": -0.3, "Ge3": -0.81}, "mean_basin_volumes_Å3": {"Ca": 13.6, "Cu": 15.8, "Ga": 16.7, "Ge": 21.3}}, "ground_state": {"method": "r²SCAN", "program": "our DFT code", "energy_above_hull_meV_per_atom": 21, "magnetic_order": "none"}, "run_times": {"this_property": ["Our DFT code, r²SCAN single point with Bader charges (10 atoms, 486 k-points): 41 s on 4 vCPUs (AMD EPYC)."]}}